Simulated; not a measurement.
{"formula": "SrHfO3", "space_group": "R-3c", "property": "orbital make-up of the electronic states", "method": {"name": "r²SCAN, with Löwdin's projections of the states", "program": "our DFT code", "known_error": "In our tests on 61 crystals, our DFT code and VASP agreed within 0.05 eV on a centre and 1 point on a share nine times in ten, but another choice of orbitals often changes a share by 10 to 60% of itself, and typically moves a centre by 0.1 eV, or by 0.3 for an early metal's d and 0.7 for a metal's p."}, "notes": ["Our DFT code projects the states on free atoms' orbitals, made orthogonal by Löwdin's method, and our own script averages over energy, so counts and shares are approximate.", "A shell's centre is the mean energy of the middle 80% of its filled states, over all its element's atoms, and its marks are the means around their 10% and 90% points. Its count includes its share of the bonds, so a formally empty shell has one too.", "What a shell has below the lowest energy that is counted, as in the 2s bands of N, O and F, is left out, so its count can be short.", "Energies are from the valence-band top, and states are counted down to −12 eV. A shell may have gaps between its marks, so its centre is a mean and needn't be a level. Weight in a distant band can pull a mark far out, and the centre too.", "The shares of the highest filled and the lowest empty state are means over any states that are degenerate with them. Those within 0.3 eV can differ, since a flatter band nearby can outweigh that state.", "The rest of the states lies in shells that aren't named, such as most elements' outer s, or in no orbital, as between the atoms. Most metals' empty p shells aren't projected on, so their neighbours' counts and shares take in part of that weight.", "The empty d shell of Sr is projected on for the shares, and not for the counts.", "The d shell of Sr is wide enough to take in part of the neighbours' states, so its weight in the filled states can be too high.", "These states are calculated without spin–orbit coupling, which would split Hf 5d.", "The remaining notes are on the crystal's structure and ground state.", "The gap in r²SCAN is typically 20 to 30% too narrow, by our tests."], "values": {"filled_shells": {"Hf 5d": {"electrons_per_atom": 1.8, "centre_eV": -2.72, "lower_mark_eV": -3.7, "upper_mark_eV": -1.4}, "O 2p": {"electrons_per_atom": 5.1, "centre_eV": -1.67, "lower_mark_eV": -3.4, "upper_mark_eV": -0.3}}, "shares_within_0.3_eV_of_the_valence_band_top_percent": {"O 2p": 95, "Sr 4d": 2, "Hf 5d": 1, "the rest": 2}, "shares_within_0.3_eV_of_the_conduction_band_bottom_percent": {"Hf 5d": 84, "Sr 4d": 11, "O 2p": 3, "the rest": 2}, "shares_of_the_highest_filled_state_percent": {"O 2p": 97, "the rest": 3}, "shares_of_the_lowest_empty_state_percent": {"Hf 5d": 81, "Sr 4d": 12, "O 2p": 3, "the rest": 5}}, "structure": {"cell": {"a": 5.8, "c": 14.106}, "sites": [["Sr", "6a", 0, 0, 0.25], ["Hf", "6b", 0, 0, 0], ["O", "18e", 0.4371, 0, 0.25]], "relaxed_in": "r²SCAN", "starting_structure": "a calculated one from the Open Quantum Materials Database"}, "ground_state": {"method": "r²SCAN", "program": "our DFT code", "energy_above_hull_meV_per_atom": 0, "magnetic_order": "none"}, "run_times": {"this_property": ["Our DFT code, r²SCAN single point with density of states, 2 runs (10 atoms, 6×6×6 k-mesh, 12×12×12 k-mesh for the density of states): 12 to 13 s each on 16 vCPUs (AMD EPYC).", "Of these, the runs added for the analysis of the shells (methods run: r²SCAN) used 3.5 vCPU-minutes.", "Of these, the runs added for the analysis of the band edges (methods run: r²SCAN) used 3.2 vCPU-minutes.", "A calculation may also rest on runs that weren't added for it."]}}